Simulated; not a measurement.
{"formula": "Y3Ni2", "space_group": "R-3", "property": "plasma frequency and Fermi velocity", "method": {"name": "r²SCAN", "program": "The DFT code and BoltzTraP2 26.3.1", "known_error": "In our tests on 28 metals, its plasma frequencies missed the measured ones by 13% in the median and were mostly too high, most of all in the magnets Fe and FeSn, at 1.7 and 2.6 times the measured."}, "notes": ["BoltzTraP2 interpolated the bands from 2613 irreducible k-points. The sums over the Fermi surface are at 300 K, without spin–orbit coupling. The plasma frequency is Drude's, unscreened. All electrons are taken to have one mean free path λ, which isn't calculated. Correlations that make electrons heavier are left out."], "values": {"plasma_frequency_eV": 1.71, "rms_fermi_velocity_1e5_m_per_s": 1.54, "resistivity_times_mean_free_path_1e-16_ohm_m2": 28.0, "lowest_plasma_frequency_eV": 1.64, "highest_plasma_frequency_eV": 1.84, "resistivity_times_mean_free_path_along_best_axis_1e-16_ohm_m2": 24.8, "resistivity_times_mean_free_path_along_worst_axis_1e-16_ohm_m2": 30.0}, "structure": {"cell": {"a": 8.618, "c": 15.77}, "sites": [["Y", "3a", 0, 0, 0], ["Y", "6c", 0, 0, 0.2085], ["Y", "18f", 0.0244, 0.2582, 0.593], ["Ni", "18f", 0.0229, 0.5989, 0.5614]], "relaxed_in": "r²SCAN", "starting_structure": "a guess, made by putting other elements into a known structure and scaling its cell"}, "ground_state": {"method": "r²SCAN", "program": "dft", "energy_above_hull_meV_per_atom": 29, "magnetic_order": "none"}, "notes_on_the_results": {"notes": ["The plasma frequency is 1.64 eV in the ab plane and 1.84 along c, with a root mean square of 1.71. On their own k-mesh, these sums have 1.07 states per eV and atom at the Fermi level.", "The resistivity times λ is 30.0 × 10⁻¹⁶ Ω m² in the ab plane and 24.8 along c, with a harmonic mean of 28.0.", "The remaining notes are on the crystal's structure and ground state.", "Another structure of this formula, a measured one (COD 2106470) in space group P4_12_12, lies 27 meV per atom below the crystal."]}, "run_times": {"this_property": ["r²SCAN single point with band energies, 16 runs (15 atoms, 162 k-points): from 20 s (bands at 112 k-points) to 95 s (bands at 374 k-points) on 16 vCPUs (Intel Xeon), summing to 16 min.", "BoltzTraP2, band interpolation and Boltzmann transport, 5 runs (15 atoms, 11 bands): from 3 s (46 irreducible k-points) to 52 s (2,613 irreducible k-points) on 4 vCPUs (AMD EPYC), summing to 70 s.", "Together these used 4.5 vCPU-hours."]}}